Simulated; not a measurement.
{"fragment": "Mo(acac)3", "formula": "MoC15H21O6", "abbreviations": {"acac": "acetylacetonate, C5H7O2"}, "face": "Mo(110)", "about": "Part of a network of reactions for the thermal atomic layer deposition of Mo on itself. The slab was cut from the crystal at rev-vdW-DF2's lattice (a = 3.149 Å), and is 6.7 Å thick, with its lowest 50% of atoms held. In rev-vdW-DF2's tests of this slab with Cl, CO and an adatom, a finer k-mesh than the energies' moved an energy of adsorption by up to 0.03 eV (1.5%), a wider cell (where the site was the same) by 0.02 eV (0.8%), and more held layers by 0.02 eV (0.9%), where the percentages are of those energies' mean size. ", "method": "Plane-wave PAW DFT. rev-vdW-DF2 made the structures and vibrations, from starts that learned potentials proposed, and r²SCAN+rVV10, optB88-vdW and RPBE are single points on those structures. optB88-vdW is close kin to rev-vdW-DF2, so their agreement shows little, and RPBE has no dispersion, so it binds large fragments too weakly. A star marks what is adsorbed. Each fragment is alone in its cell on a clean face, where a film that grows is crowded and rough. Energies are electronic, with no zero-point energy unless they say so. The slab is Mo100, with its lowest 50 atoms held, in a cell of 1.75 nm² by 27.5 Å, with a dipole correction. Its k-mesh is 2×2 shifted for structures and 3×3 for energies, which are extrapolated from a Gaussian smearing of 0.2 eV. Each energy had a search for lower electronic states. rev-vdW-DF2's also tested for a magnet, and the other methods have spin only where it found one. Free molecules and solids were relaxed in rev-vdW-DF2 too, in cells and meshes of their own, and each method has one cutoff for them and the slab. Atoms count as bonded within 1.22 times the sum of their covalent radii plus 0.1 Å, and hollows of different stacking aren't told apart. Wavenumbers are with the slab held still, so by the reduced mass the stretch of a bond to one of its atoms is too low, by up to about half where that atom is much the lighter.", "search": "The learned potential PET-MAD relaxed 112 starts, which were made by bringing the free molecule down onto the face, and as that could put its centre on the slab, 24 more that were docked. It then tried 96 changes to the lowest. Another learned potential relaxed 144 more starts. DFT relaxed 4 of the proposed structures.", "known_errors": ["Against 9 binding energies of H, O and small molecules on Ru, Rh and Ir, derived from measurements, the mean absolute error was 0.33 eV (29% of the mean size) in rev-vdW-DF2, 0.49 (43%) in r²SCAN+rVV10, 0.33 (29%) in optB88-vdW and 0.29 (25%) in RPBE. In rev-vdW-DF2, all of them were too strong. RPBE's error is mostly that of NH₃ and two alkanes, which it binds too weakly or not at all. In rev-vdW-DF2, 7 differences between them of over 0.2 eV (0.61 on average) were 25% off, and 100% had the right sign. So rev-vdW-DF2 missed our pass mark (0.2 eV and 25%, with differences under 50% off and 85% right in sign). Trends between faces are barely tested. No measured case had a halogen, a precursor or a large ligand, or was on Mo or a compound.", "In all 26 whole reactions that were checked against tabulated enthalpies (of metal halides, carbonyls and RuO₄), all four methods put the way from the gaseous precursor to the film too far uphill, by a mean 1.6 to 1.9 eV a molecule (47% to 57% of the mean size). Their spread doesn't show this error, and how it's shared among the steps is unknown.", "A random 75 early fragments were searched again, about three times as hard and from another seed. In rev-vdW-DF2 that found a state over 0.1 eV lower (3% of a mean formation energy) in 6 of them, by at most 0.8 eV. The larger ones among them had had about 50 to 65 starts on PET-MAD, where later ones have 112."], "adsorption_energy_eV": {"reaction": "Mo(acac)3(g) → Mo(acac)3*", "unpaired_electrons_in_the_gas": 3, "rev-vdW-DF2": -6.83, "r²SCAN+rVV10": -7.29, "optB88-vdW": -6.5, "RPBE": -1.99, "range": "5.30 eV, 94% of their mean size (0.79 eV without RPBE)", "signs": "agree"}, "formation_energy_eV": {"reaction": "Mo(solid) + 15 CH4(g) + 6 H2O(g) → Mo(acac)3* + 25.5 H2(g)", "rev-vdW-DF2": 8.72, "r²SCAN+rVV10": 9.86, "optB88-vdW": 8.34, "RPBE": 16.33, "range": "7.99 eV, 74% of their mean size (1.52 eV without RPBE)", "signs": "agree"}, "desorption": {"about": "Whole, by detailed balance with an ideal gas, assuming that every collision sticks with no barrier, on 15 sites a nm². It may react sooner. The adsorbate's atoms vibrate harmonically on a rigid slab, with imaginary modes and those under 50 cm⁻¹ raised to that, which understates the entropy of what is loosely bound.", "°C": [200, 300, 400], "rev-vdW-DF2_zero_point_change_on_adsorbing_eV": -0.19, "free_energy_of_adsorption_at_10_Pa_eV": {"rev-vdW-DF2": [-5.06, -4.64, -4.23], "r²SCAN+rVV10": [-5.51, -5.1, -4.68], "optB88-vdW": [-4.73, -4.31, -3.9], "RPBE": [-0.21, 0.2, 0.61]}, "log10_rate_constant_per_s": {"rev-vdW-DF2": [-50.3, -37.2, -28.1], "r²SCAN+rVV10": [-55.1, -41.2, -31.5], "optB88-vdW": [-46.7, -34.3, -25.7], "RPBE": [1.3, 5.4, 8.1], "range": [56.4, 46.6, 39.6], "range_without_RPBE": [8.4, 6.9, 5.8]}}, "in_rev-vdW-DF2": {"bonded": "Mo to 4 Mo; H to 1 Mo (×3); C to 2 Mo; O to 1 Mo (×5); C to 1 Mo (×5); C to 3 Mo (×2)", "bonds_to_the_slab_Å": {"Mo1–Mo(s)": [2.61, 2.63, 2.85, 3.05], "H5–Mo(s)": [2.17], "C6–Mo(s)": [2.54, 2.64], "O7–Mo(s)": [2.02], "C8–Mo(s)": [2.27], "C10–Mo(s)": [2.5, 2.63, 2.68], "C11–Mo(s)": [2.6], "H12–Mo(s)": [2.04], "O15–Mo(s)": [2.1], "O29–Mo(s)": [2.2], "C34–Mo(s)": [2.46], "O35–Mo(s)": [2.14], "C36–Mo(s)": [2.27], "C38–Mo(s)": [2.54, 2.61, 2.68], "C39–Mo(s)": [2.61], "H42–Mo(s)": [2.06], "O43–Mo(s)": [2.13]}, "own_bonds_Å": {"C2–C6": 1.51, "C6–O7": 1.35, "C6–C8": 1.43, "C8–C10": 1.46, "C10–C11": 1.5, "C11–H12": 1.16, "Mo1–O15": 2.1, "C10–O15": 1.39, "C16–C20": 1.51, "Mo1–O21": 2.1, "C20–O21": 1.28, "C20–C22": 1.41, "C22–C24": 1.4, "C24–C25": 1.49, "Mo1–O29": 2.11, "C24–O29": 1.31, "C30–C34": 1.5, "Mo1–O35": 2.08, "C34–O35": 1.39, "C34–C36": 1.43, "C36–C38": 1.46, "C38–C39": 1.51, "C39–H42": 1.15, "Mo1–O43": 2.09, "C38–O43": 1.41}, "bader_charge_e": -2.55, "bader_charges_e": {"Mo1": 1.41, "C2": -0.03, "C6": 0.46, "O7": -1.08, "C8": -0.17, "C10": 0.33, "C11": -0.04, "O15": -1.1, "C16": 0.02, "C20": 0.75, "O21": -1.14, "C22": -0.03, "C24": 0.66, "C25": 0.0, "O29": -1.17, "C30": -0.01, "C34": 0.34, "O35": -1.1, "C36": -0.17, "C38": 0.28, "C39": -0.03, "O43": -1.08}, "work_function_eV": {"clean": 4.84, "with_it": 3.42}, "d_band_centre_of_the_bonded_atoms_when_clean_eV": -0.2, "moment_of_the_cell_μB": 0.61, "largest_move_of_a_slab_atom_Å": 0.14, "wavenumbers_cm-1": "48 61 80 85 95 102 111 121 129 151 154 158 175 178 181 192 197 205 218 226 231 246 251 253 257 264 265 273 275 286 295 299 311 324 349 376 382 404 420 436 441 441 457 460 509 513 539 552 563 568 605 623 627 652 679 691 777 797 833 844 849 919 924 926 938 960 969 985 988 1003 1004 1009 1010 1030 1034 1045 1068 1135 1156 1180 1182 1183 1243 1253 1257 1300 1304 1319 1324 1330 1345 1348 1363 1366 1377 1380 1395 1402 1410 1410 1417 1421 1472 1477 1477 1513 1514 1526 2250 2346 2537 2567 2796 2911 2919 2923 2951 2951 2956 3002 3028 3030 3031 3035 3035 3048 3061 3073 3109", "poses_and_their_eV_above_it_on_the_structures_mesh": [["Mo to 4 Mo; H to 1 Mo (×3); C to 2 Mo; O to 1 Mo (×5); C to 1 Mo (×5); C to 3 Mo (×2)", 0.0], ["Mo to 4 Mo; C to 1 Mo (×5); H to 1 Mo (×3); C to 3 Mo (×2); O to 1 Mo (×5); C to 2 Mo", 0.0], ["Mo to 4 Mo; C to 1 Mo (×6); H to 1 Mo (×2); C to 2 Mo; O to 1 Mo (×4); O to 3 Mo", 0.42]], "structure_Å": "Mo1 0.00 0.00 2.06; C2 5.19 3.51 2.76; H3 5.49 2.95 3.66; H4 5.05 4.57 3.00; H5 6.10 3.39 2.10; C6 3.94 2.87 2.20; O7 3.99 1.52 2.11; C8 2.70 3.58 2.34; H9 2.74 4.56 2.83; C10 1.38 3.02 2.09; C11 0.19 3.74 2.66; H12 -0.62 4.12 1.93; H13 -0.38 3.05 3.30; H14 0.49 4.64 3.22; O15 1.32 1.63 2.11; C16 0.51 0.12 6.44; H17 -0.38 -0.46 6.73; H18 0.25 1.18 6.55; H19 1.34 -0.13 7.11; C20 0.84 -0.17 4.99; O21 -0.09 0.11 4.16; C22 2.10 -0.69 4.66; H23 2.80 -0.83 5.48; C24 2.57 -1.08 3.40; C25 3.94 -1.61 3.22; H26 4.49 -1.68 4.17; H27 3.92 -2.60 2.74; H28 4.51 -0.93 2.55; O29 1.83 -1.01 2.32; C30 -2.58 -3.46 2.75; H31 -1.98 -3.58 3.67; H32 -3.65 -3.62 2.96; H33 -2.21 -4.33 2.12; C34 -2.32 -2.11 2.16; O35 -0.95 -1.85 2.11; C36 -3.28 -1.07 2.37; H37 -4.19 -1.36 2.89; C38 -3.12 0.35 2.09; C39 -4.19 1.24 2.68; H40 -4.97 0.66 3.19; H41 -3.72 1.95 3.37; H42 -4.76 1.94 1.97; O43 -1.86 0.96 2.16; Mo(s) -0.76 -1.44 0.02; Mo(s) -1.61 1.24 0.06; Mo(s) 1.98 -1.30 0.14; Mo(s) 1.12 1.29 0.06; Mo(s) 5.65 3.84 0.03; Mo(s) 3.88 1.26 0.11; Mo(s) 2.89 3.86 0.10; Mo(s) 0.17 3.86 0.07; Mo(s) -3.50 -1.34 0.13; Mo(s) -4.37 1.25 0.07"}, "run_times": ["a search for a fragment's poses with the learned potential PET-MAD (143 atoms): 2,936 s on 16 vCPUs (AMD EPYC).", "relaxations with a learned potential, and not DFT (143 atoms): 83 s on one shared H100.", "rev-vdW-DF2 relaxation of a slab, 5 runs (100 to 143 atoms): 112 to 4,201 s each on 16 vCPUs (AMD EPYC, Intel Xeon).", "rev-vdW-DF2 single point on a slab, with a search for lower electronic states, 2 runs (100 atoms): 46 to 698 s each on 16 vCPUs (AMD EPYC).", "r²SCAN+rVV10 single point on a slab, with a search for lower electronic states (100 atoms): 342 s on 16 vCPUs (AMD EPYC).", "optB88-vdW single point on a slab, with a search for lower electronic states (100 atoms): 82 s on 16 vCPUs (AMD EPYC).", "RPBE single point on a slab, with a search for lower electronic states (100 atoms): 78 s on 16 vCPUs (AMD EPYC).", "rev-vdW-DF2 single point on a slab, with a search for lower electronic states (143 atoms): 946 s on 32 vCPUs (Intel Xeon).", "rev-vdW-DF2 force constants of an adsorbate by finite differences in the DFT code, 8 runs (143 atoms): 2,295 to 4,927 s each on 16 vCPUs (AMD EPYC, Intel Xeon).", "r²SCAN+rVV10 single point on a slab, with a search for lower electronic states (143 atoms): 1,120 s on 32 vCPUs (Intel Xeon).", "optB88-vdW single point on a slab, with a search for lower electronic states (143 atoms): 1,378 s on 32 vCPUs (Intel Xeon).", "RPBE single point on a slab, with a search for lower electronic states (143 atoms): 859 s on 32 vCPUs (Intel Xeon)."]}